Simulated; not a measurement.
{"material": "amorphous Hf₀.₉La₀.₁O₁.₉₅ on 4H-SiC", "family": "amorphous insulators on GaN and silicon carbide", "design": {"channel": "4H-SiC", "host": "Hf", "guest": "La", "share": 0.1, "nitrogen": 0}, "what": "band alignment of amorphous Hf₀.₉La₀.₁O₁.₉₅ on 4H-SiC(0001)", "method": "The line-up is the mean of 10 stacks in r²SCAN, and the insulator's edges are the median of 6 vibrating cells in dielectric-dependent PBE0. All were quenched with the learned potential PET-MAD. The channel's edges are HSE06's, with spin–orbit coupling. The code is our DFT code, but for the channel's lattice and spin–orbit shift and the permittivity, which are VASP's. The interfaces are abrupt, with no interlayer. A stack has a gap if r²SCAN gives it over 0.3 eV at its one k-point. The others are averaged in, and the barriers are unsound if they are the majority. The optical permittivity is from r²SCAN in VASP.", "check_against_measurements": {"summary": "Barriers for holes were compared with 18 photoemission values from three groups, mostly of simple oxides on GaN. A change of insulator within one group's values was 0.63 eV off, against 1.03 eV for predicting no change, but among the metal oxides alone it was hardly better than predicting no change. Barriers for electrons failed the same check (1.6 eV off, no better than no change), and oxynitrides, the interface's own dipole and the other properties are unchecked.", "properties": {"barrier for holes": {"bar": "missed, with an error in a change of 0.63 eV, where 0.5 was allowed and predicting no change gives 1.03", "least_change_taken_as_resolved": "0.65 eV"}}, "failed": {"barrier for electrons": "an error in a change of 1.63 eV, against a bar of 0.50 and 1.60 for predicting no change"}}, "known_limit": "Against 12 measured cases on GaN and SiC, ten of this method's conduction edges were within about 0.8 eV, as often high as low. MgO's was about 3 eV too low, and that of an oxide of Al and Ti 1.5 eV too high. So a change in the barrier for electrons between insulators was no better than predicting none.", "caveats": ["By our own rule, a cell is partly crystallised if its cations' strongest Bragg peak is over half a perfect crystal's. Glassy ones have 0.15 to 0.4 of it, and some lie between.", "The hybrid's gaps of these glasses can miss those of real films by about 2 eV either way. Silica's is 9.9 eV against a measured 8.9 (Afanas'ev and Stesmans, 2000), and MgO's barriers on GaN are 2.3 eV for holes and 0.1 for electrons, against a measured 1.2 and 2.8 (Supardan and colleagues, 2019)."], "against_photoemission": "This very pair wasn't compared. In the check's HfO₂ on 4H-SiC, the insulator's conduction edge over the channel's valence edge is 0.23 eV above one group's measured value, and the barrier for holes is 0.57 eV above one group's measured value. This design may miss by another amount.", "percent_of_stacks_with_a_gap": 100.0, "channel_gap_ev": 3.137, "values": {"electron_barrier_ev": 0.77, "hole_barrier_ev": 2.17, "insulator_gap_ev": 6.077, "density_g_cm3": 8.592, "optical_permittivity": 4.111}, "standard_errors_of_sampling": {"electron_barrier_ev": 0.088, "hole_barrier_ev": 0.076, "insulator_gap_ev": 0.053, "density_g_cm3": 0.15, "optical_permittivity": 0.062}, "partly_crystallised_but_counted_with_the_rest": {"stacks": "0 of 10", "cells_of_the_glass": "0 of 6"}, "definitions": "The barrier for holes is the channel's valence edge less the insulator's, and that for electrons is the insulator's conduction edge less the channel's. By our own rule, the glass's valence edge passes over one filled level for every 20 anions, which in oxides usually puts it 0.2 to 0.7 eV under the highest, and with nitrogen can put it further. Its conduction edge passes over up to as many empty levels that are spread over fewer than ten atoms.", "run_times": ["r²SCAN and HSE06 on the channel's crystal in our DFT code (8 atoms): 8 s on 16 vCPUs (Intel Xeon).", "melt, quench and vibrations of the glass with PET-MAD, 6 runs (106 atoms): 1,339 to 1,938 s each on 4 vCPUs (AMD EPYC).", "r²SCAN relaxation of the glass in our DFT code, 6 runs (106 atoms): 173 to 441 s each on 16 vCPUs (AMD EPYC, Intel Xeon).", "levels of the glass in our DFT code, once with HSE06 and twice with dielectric-dependent PBE0, 6 runs (106 atoms): 516 to 2,639 s each on 16 vCPUs (AMD EPYC, Intel Xeon).", "melt and quench of the insulator on the channel with PET-MAD, 10 runs (286 atoms): 1,060 to 1,628 s each on 16 vCPUs (AMD EPYC, Intel Xeon).", "r²SCAN relaxation of the stack in our DFT code, 10 runs (382 atoms): 290 to 804 s each on 16 vCPUs (AMD EPYC, Intel Xeon)."]}